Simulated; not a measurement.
{"formula": "TaRuAs", "space_group": "F-43m", "property": "point defect", "of": {"defect": "Te on As's site"}, "method": {"name": "r²SCAN supercell at one k-point, searched from several starting structures in PBEsol, corrected for its size, and set against HSE06's band edges", "program": "VASP 6.6.1, with our DFT code for the band edges and the permittivity, and pydefect 0.10.1 for the correction"}, "notes": ["Charges from +1 to −1 were calculated, in a supercell of 48 atoms whose images lie 10.3 Å apart. There, at one mean-value k-point, away from Γ, VASP relaxed ten defect structures with PBEsol, and then, with r²SCAN, the best at each charge that the defect held. A relaxation stops, often at its first step in the second functional, once it is predicted to gain under 4 meV more in the first or 8 meV in the second, and that gain is counted. One that runs out of steps may have up to 50 meV left. The size correction (after Kumagai and Oba) uses a static permittivity of 29.", "Only the nearest neighbours are listed, so longer bonds may be left out."], "caution": "Some of these results are doubtful; see the notes after them.", "structure": {"cell": {"a": 5.934}, "sites": [["Ta", "4a", 0, 0, 0], ["Ru", "4c", 0.25, 0.25, 0.25], ["As", "4b", 0.5, 0.5, 0.5]], "relaxed_in": "r²SCAN", "starting_structure": "a calculated one from the Alexandria database"}, "values": {"host_band_gap_eV": 1.33, "stable_charges": [1, 0], "transition_levels": [{"charges": "+1/0", "above_valence_band_eV": 1.32, "below_conduction_band_eV": 0.0, "kind": "shallow donor"}], "formation_energy_with_fermi_level_at_valence_band_top_eV": {"+1": -0.04, "0": 1.28}, "formation_energy_with_fermi_level_in_mid_gap_eV": 0.62, "growth_for_these_energies": {"favours_the_defect": "most", "chemical_potentials_from_elements_at_0_K_eV": {"Te": -0.45, "As": -0.69}, "in_equilibrium_with": ["solid TaAs from the Materials Project", "solid Ta₃Ru₅ (structure by analogy)", "solid RuTe₂ from the Materials Project"]}}, "ground_state": {"method": "r²SCAN", "program": "our DFT code", "energy_above_hull_meV_per_atom": 0, "magnetic_order": "none"}, "notes_on_the_results": {"notes": ["Aligned by the mean electrostatic potential, HSE06's valence-band top lies 0.28 eV below r²SCAN's, and its conduction-band bottom 0.18 eV above r²SCAN's, whose gap is 0.87 eV with the supercell's settings. These values leave out spin–orbit coupling, which narrows the ground state's gap by 0.02 eV. Unless it is said below, a deep level stays put while those edges move, so its depth changes by that edge's shift.", "The level (+1/0) is shallow: no deeper state of its electron was found by a search that began in PBEsol, and a hydrogen-like model with a calculated band mass of 0.32 free-electron masses binds it by under 0.01 eV.", "At a charge of +1, it has 4 Ru at 2.60 Å and 6 Ta at 3.02 Å, where As had 4 Ru at 2.57 Å and 6 Ta at 2.97 Å.", "This method can miss carriers that trap themselves on low-spin Co in its oxides, so it may miss one on Ru here, and a shallow level may in truth be deep. At a charge of −1 the extra electrons spread widely from each of the search's usual starting structures that settled in PBEsol, whose conduction band lies too low. So four distorted starting structures were relaxed again at a k-point where that band lies 0.45 eV higher. None gave a settled structure with those electrons localised in the gap. A DX centre isn't ruled out.", "With the Fermi level less than 0.04 eV above the valence-band top its energy is below zero, so it would form until it had pushed the Fermi level back.", "The remaining notes are on the crystal's structure and ground state.", "At its size, the gap in r²SCAN is typically 20 to 40% too narrow, by our tests, and can be under half the real one."], "on_the_method": {"known_error": "Twenty donors' levels were 0.15 eV from measured ones on average, but the seven deeper than 0.1 eV were 0.4 off and the worst 1.4; formation energies were 0.5 eV off for Schottky and Frenkel pairs, nearly all in halides, and a like calculation of neutral oxygen vacancies was 0.8 eV off."}}, "run_times": {"this_property": ["Our DFT code, r²SCAN single point (3 atoms, 6×6×6 k-mesh): 5 s on 4 vCPUs (Intel Xeon).", "Our DFT code, HSE06 single point with band energies (3 atoms, 7×7×7 k-mesh, bands at 4 k-points): 38 s on 16 vCPUs (AMD EPYC).", "Our DFT code, r²SCAN single point with band energies (3 atoms, 7×7×7 k-mesh, bands at 4 k-points): 4 s on 4 vCPUs (AMD EPYC).", "Our DFT code, r²SCAN DFPT Γ-point phonons, permittivity and Born charges with their ground state (3 atoms, 432 k-points, further k-points of its own for the field's response): 23 s on 4 vCPUs (AMD EPYC).", "pydefect, finite-size charge corrections, 9 runs: 2 to 3 s each on 4 vCPUs (AMD EPYC), summing to 23 s.", "Its runs, timed or not, include those on the perfect crystal, and any on an element, but not those behind its hull of competing phases."]}}